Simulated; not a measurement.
{"formula": "Sr2FeTaO6", "space_group": "P2_1/c", "property": "orbital make-up of the electronic states", "method": {"name": "r²SCAN+U (U = 2.5 eV on Fe), with Löwdin's projections of the states", "program": "our DFT code", "known_error": "In our tests on eleven compounds of Cr to Ni, VASP's U, which acts on other orbitals than our DFT code's, gave the d states 1 to 9 points more of the valence edge, in one made the lowest empty state another band's, and moved the d states' centre up by up to 0.4 eV and the anion's p down by up to 0.6 in the five where those were compared, while another choice of orbitals often changes a share by 10 to 60% of itself."}, "notes": ["Our DFT code projects the states on free atoms' orbitals, made orthogonal by Löwdin's method, and our own script averages over energy, so counts and shares are approximate.", "A shell's centre is the mean energy of the middle 80% of its filled states, over all its element's atoms, and its marks are the means around their 10% and 90% points. Its count includes its share of the bonds, so a formally empty shell has one too.", "What a shell has below the lowest energy that is counted, as in the 2s bands of N, O and F, is left out, so its count can be short.", "Energies are from the valence-band top, and states are counted down to −12 eV. A shell may have gaps between its marks, so its centre is a mean and needn't be a level. Weight in a distant band can pull a mark far out, and the centre too.", "The U lowers the filled states of the shell that it acts on and raises the empty ones, so these figures depend on its size.", "The shares of the highest filled and the lowest empty state are means over any states that are degenerate with them. Those within 0.3 eV can differ, since a flatter band nearby can outweigh that state.", "The rest of the states lies in shells that aren't named, such as most elements' outer s, or in no orbital, as between the atoms. Most metals' empty p shells aren't projected on, so their neighbours' counts and shares take in part of that weight.", "The empty d shell of Sr is projected on for the shares, and not for the counts.", "The d shell of Sr is wide enough to take in part of the neighbours' states, so its weight in the filled states can be too high.", "These states are calculated without spin–orbit coupling, which would split Ta 5d.", "The remaining notes are on the crystal's structure and ground state.", "In our tests on oxides, the gap in r²SCAN with a U missed measured ones by 0.5 eV on average, and was about as often too wide as too narrow.", "r²SCAN+U can choose the wrong magnetic order, or give one to a crystal that really has none."], "structure": {"cell": {"a": 5.634, "b": 5.613, "c": 9.724, "beta": 125.41}, "sites": [["Sr", "4e", 0.2472, 0.009, 0.7497], ["Fe", "2a", 0, 0, 0], ["Ta", "2d", 0.5, 0, 0.5], ["O", "4e", 0.2137, 0.234, 0.4746], ["O", "4e", 0.241, 0.7383, 0.4745], ["O", "4e", 0.3015, 0.0035, 0.2525]], "relaxed_in": "r²SCAN+U (U = 2.5 eV on Fe)", "starting_structure": "a calculated one from the Materials Project"}, "values": {"filled_shells": {"Fe 3d": {"electrons_per_atom": 5.6, "centre_eV": -5.51, "lower_mark_eV": -6.6, "upper_mark_eV": -1.5}, "Ta 5d": {"electrons_per_atom": 2.4, "centre_eV": -3.68, "lower_mark_eV": -5.0, "upper_mark_eV": -2.3}, "O 2p": {"electrons_per_atom": 5.1, "centre_eV": -2.2, "lower_mark_eV": -4.5, "upper_mark_eV": -0.5}}, "shares_within_0.3_eV_of_the_valence_band_top_percent": {"O 2p": 82, "Fe 3d": 12, "Ta 5d": 1, "Sr 4d": 1, "the rest": 4}, "shares_within_0.3_eV_of_the_conduction_band_bottom_percent": {"Fe 3d": 83, "Ta 5d": 8, "O 2p": 7, "Sr 4d": 1, "the rest": 1}, "shares_of_the_highest_filled_state_percent": {"O 2p": 85, "Fe 3d": 11, "Ta 5d": 1, "the rest": 3}, "shares_of_the_lowest_empty_state_percent": {"Fe 3d": 81, "Ta 5d": 11, "O 2p": 4, "Sr 4d": 2, "the rest": 1}}, "ground_state": {"method": "r²SCAN+U", "program": "our DFT code", "energy_above_hull_meV_per_atom": 0, "magnetic_order": "antiferromagnetic"}, "run_times": {"this_property": ["Our DFT code, r²SCAN+U single point with density of states, 2 runs (40 atoms, 45 k-points, 360-point k-mesh for the density of states, spin-polarised): 3.1 to 7.8 min each on 16 vCPUs (AMD EPYC).", "Of these, the runs added for the analysis of the shells used 2.1 vCPU-hours.", "Of these, the runs added for the analysis of the band edges used 50 vCPU-minutes."]}}